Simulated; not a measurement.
{"formula": "NiSeO3", "space_group": "Pnma", "property": "dielectric response", "method": {"name": "r²SCAN+U (U = 2.4 eV on Ni) finite displacements for the vibrations and the Born charges, by forces and Berry phases, and HSE06 perturbation theory for the electronic permittivity, at 0 K, in its magnetic order", "program": "dft", "known_error": "In our tests of this method on magnetic insulators in which HSE06 gave a value, most of them with a U, the electronic permittivity was typically 5% from the measured one (12 crystals, whose mean errors reached 10%), and the static one typically 7% (15, many measured at room temperature, whose mean errors reached 21%)."}, "notes": ["The indices and the reflectance, at normal incidence, hold well below the gap and above the vibrations, and the polarisability is by Clausius and Mossotti's relation. A single permittivity is a mean over directions, and the single index and the reflectance follow from the mean electronic permittivity. The principal indices are listed lowest first, and the birefringence is their spread.", "Tensors have x along a and y in the plane of a and b, and a Born tensor is that of the atom at its site's listed position, with a row for each direction of the field. An element's sites are numbered in the structure's order.", "The listed frequencies are harmonic, at Γ and transverse, with each degenerate set given once. Stability away from Γ wasn't calculated.", "The remaining notes are on the crystal's structure and ground state.", "A real form can lie above another if it is made at high pressure or temperature. DFT can also misrank two forms, as r²SCAN puts rutile above anatase, and hcp Co above bcc.", "In our tests on oxides of divalent Mn or Ni, the gap in r²SCAN with a U was mostly too narrow, by up to 1.8 eV.", "r²SCAN+U can choose the wrong magnetic order, or give one to a crystal that really has none."], "caution": "Some of these results are doubtful; see the notes after them.", "values": {"static_permittivity": 9.3, "electronic_permittivity": 4.24, "ionic_permittivity": 5.06, "refractive_index": 2.06, "principal_refractive_indices": [1.967, 2.097, 2.114], "birefringence": 0.147, "reflectance_below_the_gap": 0.12, "electronic_polarisability_Å3_per_formula_unit": 6.84, "static_permittivity_tensor": [[7.13, 0, 0], [0, 10.5, 0], [0, 0, 10.3]], "electronic_permittivity_tensor": [[3.87, 0, 0], [0, 4.47, 0], [0, 0, 4.4]], "born_charges_e": [{"site": "Ni", "mean": 2.28, "tensor": [[2.3, 0.15, -0.09], [-0.12, 2.19, 0.27], [0.2, -0.38, 2.34]]}, {"site": "Se", "mean": 3.25, "tensor": [[2.38, 0, -0.47], [0, 3.86, 0], [-0.5, 0, 3.52]]}, {"site": "O1", "mean": -1.83, "tensor": [[-1.08, 0, 0.15], [0, -1.62, 0], [-0.34, 0, -2.79]]}, {"site": "O2", "mean": -1.85, "tensor": [[-1.8, 0.2, -0.01], [0.81, -2.21, -0.31], [0.26, -0.47, -1.54]]}], "infrared_active_frequencies_cm-1": [127, 137, 146, 189, 204, 209, 228, 230, 232, 238, 260, 275, 293, 312, 345, 374, 388, 471, 477, 481, 647, 668, 682, 754, 780], "permittivity_that_each_adds": [0.16, 0.01, 0.22, 0.04, 0.11, 0.0, 0.22, 0.48, 0.58, 0.17, 0.1, 0.2, 0.07, 0.39, 0.28, 0.13, 0.1, 0.24, 0.35, 0.15, 0.48, 0.42, 0.01, 0.11, 0.0], "other_optical_frequencies_cm-1": [134, 153, 159, 165, 170, 171, 175, 189, 211, 214, 234, 256, 288, 302, 312, 330, 335, 389, 421, 422, 430, 434, 447, 455, 507, 655, 659, 666, 677, 740, 740, 749], "highest_polar_longitudinal_frequency_cm-1": 796}, "structure": {"cell": {"a": 5.903, "b": 7.548, "c": 4.949}, "sites": [["Ni", "4a", 0, 0, 0], ["Se", "4c", 0.0212, 0.25, 0.4805], ["O", "4c", 0.0719, 0.25, 0.8237], ["O", "8d", 0.183, 0.0753, 0.361]], "relaxed_in": "r²SCAN+U (U = 2.4 eV on Ni)", "starting_structure": "a calculated one from the Materials Project"}, "ground_state": {"method": "r²SCAN+U", "program": "dft", "energy_above_hull_meV_per_atom": 17, "magnetic_order": "antiferromagnetic"}, "notes_on_the_results": {"notes": ["Perturbation theory here doesn't take r²SCAN with spin, so the electronic permittivity is HSE06's, on the same structure. The field's k-mesh was a little too coarse. So HSE06's response is corrected by half of the change that PBEsol+U shows from that mesh to a converged one, since HSE06's electronic permittivity changed by about that share in our tests. Uncorrected, the mean electronic permittivity is 4.20.", "Of the 5.06 that the ions add to the mean permittivity, 0.58 comes from the vibration at 232 cm⁻¹ (kinetic energy 65% Ni, 20% O and 14% Se), 0.48 from that at 230 cm⁻¹ (64% Ni, 22% Se and 14% O) and 0.48 from that at 647 cm⁻¹ (86% O and 14% Se). The lowest vibration that adds 0.1 or more is at 127 cm⁻¹ (73% Ni and 20% O), and adds 0.16. The polar vibrations' mean frequency, weighted by what each adds and taken over inverse squares, is 268 cm⁻¹.", "The lowest optical vibration's kinetic energy is 73% Ni and 20% O, and the highest one's 89% O and 11% Se.", "The structure's symmetry forbids piezoelectricity.", "For comparison, the crystal was relaxed again and calculated wholly in PBEsol, with a U of 6.2 eV on Ni. Its volume there is 1.5% smaller. That gives a mean electronic permittivity of 4.95 and a static one of 10.7, with the lowest vibration at 121 cm⁻¹. That relaxation, and any run in PBEsol with phonons or Berry phases, count in this record's times, but not in its values.", "The remaining notes are on the crystal's structure and ground state.", "The crystal lies 17 meV per atom above another structure of this formula, one from the Materials Project in space group C2/c."]}, "run_times": {"this_property": ["r²SCAN+U finite-difference Γ-point phonons with their ground state (20 atoms, 54 k-points, spin-polarised): 17 min on 16 vCPUs (AMD EPYC).", "r²SCAN+U single point with Berry-phase polarisation (20 atoms, 60 k-points, spin-polarised): 2.7 min on 4 vCPUs (AMD EPYC).", "r²SCAN+U single point with Berry-phase polarisation, 17 runs (20 atoms, 60 k-points, spin-polarised): 72 s to 1.8 min each on 16 vCPUs, summing to 23 min.", "HSE06 single point (20 atoms, 12 k-points, spin-polarised): 22 s on 16 vCPUs (AMD EPYC).", "HSE06 DFPT permittivity and Born charges with their ground state (20 atoms, 12 k-points, spin-polarised): 17 min on 16 vCPUs (AMD EPYC).", "PBEsol+U single point (20 atoms, 54 k-points, spin-polarised): 30 s on 4 vCPUs (AMD EPYC).", "PBEsol+U single point, 2 runs (20 atoms, 180 k-points, spin-polarised): 15 to 16 s each on 16 vCPUs (AMD EPYC).", "PBEsol+U single point with band energies, 6 runs (20 atoms, 180 k-points, spin-polarised): from 16 s (bands at 10 k-points) to 29 s (bands at 101 k-points) on 16 vCPUs, summing to 2.2 min.", "PBEsol+U DFPT permittivity and Born charges with their ground state, 2 runs (20 atoms, spin-polarised): 47 s (12 k-points) and 4.1 min (54 k-points, 96-point k-mesh for the field's response in a reduced basis) on 16 vCPUs (AMD EPYC).", "PBEsol+U relaxation (20 atoms, 54 k-points, spin-polarised, 8 steps): 18 s on 16 vCPUs (AMD EPYC).", "PBEsol+U DFPT Γ-point phonons, permittivity and Born charges with their ground state (20 atoms, 54 k-points, 96-point k-mesh for the field's response in a reduced basis, spin-polarised): 20 min on 16 vCPUs (AMD EPYC).", "Together these used 23 vCPU-hours."]}}